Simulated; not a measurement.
{"formula": "Co3S4", "space_group": "Fd-3m", "property": "surface energy and band edges", "of": {"face": "(1 0 0)", "terminations": ["half a plane of Co, with 2 S at 1.07 Å beneath it as cut", "half a plane of Co, with 2 S at 1.07 Å beneath it as cut"]}, "method": {"name": "r²SCAN on a slab", "program": "dft", "known_error": "Magnets with a gap are untested, and on ten faces of other crystals ionisation energies were on average 0.8 eV too low in r²SCAN and 0.4 eV off in HSE06, and up to 1.7 and 1.1 too low."}, "notes": ["Those differ slightly, which adds to the error of any difference between the runs, and can by itself fail a check.", "The slab was started in the crystal's magnetic order, and no other was tried at the face.", "The band edges given are the crystal's own.", "The surface stress is rough: in our test on one face of a metal, it went from 0.8 to 1.9 N/m with the mesh and the thickness.", "The moments are sizes, for each element's outermost atoms, however deep those lie. Each is within a sphere whose radius is about 0.4 of its atom's shortest bond, so a change in that bond at the face changes the value by that alone.", "The cut leaves half of one plane on each side, and a face that ends in a whole plane can have very different values.", "The cut breaks 13.4 Co–S (2.24 to 2.26 Å) bonds per nm², for the two new faces together.", "The slab's two sides end in the same planes, but their atoms may lie differently, so its energy and stress are their means, and any pair of numbers has one for each.", "The slab's atoms weren't shaken in DFT, so any distortion that orders the orbitals at the face may have been missed. In our tests with a U on six faces whose ions have a choice of orbitals, shaking lowered two surface energies, by 12 and 23%.", "The slab is bare and stoichiometric. A learned potential (PET-OMat) chose its cut and starting positions, from which r²SCAN relaxed it, with its middle held. A reconstruction may have been missed.", "The remaining notes are on the crystal's structure and ground state.", "r²SCAN's large moments can open a gap in a chalcogenide or pnictide of Fe, Co or Ni that is really a metal, as FeSe is, though a real gap may also be over twice as wide.", "r²SCAN can choose the wrong magnetic order, or give one to a crystal that really has none."], "caution": "Some of these results are doubtful; see the notes after them.", "values": {"mean_surface_energy_J_per_m2": 0.93, "ionisation_energy_eV": [5.77, 5.78], "electron_affinity_eV": [5.29, 5.3], "work_function_eV": [5.37, 5.38], "mean_tensile_surface_stress_averaged_over_directions_N_per_m": -0.4, "outer_atoms_move_out_from_slab_middle_A": [{"Co": -1.88}, {"Co": -1.92}], "moment_within_spheres_of_topmost_atoms_μB": [{"Co": 1.83}, {"Co": 1.8}], "their_moment_within_spheres_in_the_crystal_μB": [{"Co": 2.0}, {"Co": 2.0}]}, "structure": {"origin_choice": 2, "cell": {"a": 9.446}, "sites": [["Co", "8a", 0.125, 0.125, 0.125], ["Co", "16d", 0.5, 0.5, 0.5], ["S", "32e", 0.2618, 0.2618, 0.2618]], "relaxed_in": "r²SCAN", "starting_structure": "a measured one from the Crystallography Open Database", "slab": {"atoms": 140, "thickness_A": 23.6, "surface_cell": {"a": 6.68, "b": 13.36, "gamma": 90.0}}}, "ground_state": {"method": "r²SCAN", "program": "dft", "energy_above_hull_meV_per_atom": 0, "magnetic_order": "antiferromagnetic"}, "notes_on_the_results": {"notes": ["Relaxing forms new Co–S bonds of 2.29 Å in place of severed ones.", "It moves Co atoms by up to 1.9 Å, so the values are of a face that has rearranged, and may no longer end as it was cut.", "The slab has no gap. That may be because its faces have states of their own or charge passes between them, but also because its d or f electrons have filled other orbitals than in the crystal, so all its values are doubtful.", "A calculation of the band edges in HSE06 failed.", "Another cut of this face gives 0.95 J/m², as the mean of its two sides.", "Another cut of this face gives 0.92 J/m²."]}, "run_times": {"this_property": ["The learned potential PET-OMat, first guess at the structure, which DFT may not use (14 atoms): 10 s on 4 vCPUs (AMD EPYC).", "The learned potential PET-OMat, screening and relaxations of candidate slabs, 4 runs: from 61 s (at most 96 atoms, 1 face) to 4.6 min (at most 96 atoms, 7 faces) on 16 vCPUs (Intel Xeon), summing to 11 min.", "r²SCAN single point, 24 runs (spin-polarised): from 24 s (42 atoms, 9 k-points, cell with vacuum) to 18 min (84 atoms, 15 k-points, cell with vacuum) on 16 vCPUs (AMD EPYC), summing to 2.2 h.", "r²SCAN single point, 2 runs (14 atoms, spin-polarised): 58 s (200 k-points) and 69 s (180 k-points) on 4 vCPUs (AMD EPYC).", "r²SCAN single point, 7 runs (spin-polarised, cell with vacuum): from 8.3 min to 29 min (both of those: 84 atoms, 45 k-points) on 32 vCPUs, summing to 1.8 h.", "r²SCAN relaxation in a fixed cell, 15 runs (spin-polarised, cell with vacuum): from 1.8 min (42 atoms, 16 k-points, 8 steps) to 17 min (84 atoms, 24 k-points, 7 steps) on 16 vCPUs (AMD EPYC), summing to 1.7 h.", "r²SCAN relaxation in a fixed cell, 2 runs (spin-polarised, cell with vacuum): 7.3 min (84 atoms, 24 k-points, 6 steps) and 10 min (140 atoms, 18 k-points, 5 steps) on 32 vCPUs (AMD EPYC).", "HSE06 single point with band energies (14 atoms, 3×3×3 k-mesh, bands at 3 k-points, spin-polarised): 58 s on 16 vCPUs (AMD EPYC).", "r²SCAN single point with band energies, 2 runs (14 atoms, bands at 1 k-point, spin-polarised): 7 s (3×3×3 k-mesh) and 16 s (5×5×5 k-mesh) on 4 vCPUs (AMD EPYC).", "HSE06 single point, with its SCF unconverged, 2 runs (42 atoms, 9 k-points, spin-polarised, cell with vacuum): 7.1 to 15 min each on 16 vCPUs (AMD EPYC).", "HSE06 single point, with its SCF unconverged, 5 runs (spin-polarised, cell with vacuum): from 6.1 min (56 atoms, 6 k-points) to 47 min (84 atoms, 9 k-points) on 32 vCPUs, summing to 94 min.", "HSE06 single point, out of memory (84 atoms, 9 k-points, spin-polarised, cell with vacuum): 53 s on 32 vCPUs (AMD EPYC).", "HSE06 single point, unfinished, 3 runs (6 k-points, spin-polarised, cell with vacuum): from 5.0 h (84 atoms) to 5.0 h (56 atoms) on 32 vCPUs (AMD EPYC), summing to 15 h.", "HSE06 single point (56 atoms, 6 k-points, spin-polarised, cell with vacuum): 5.0 h on 32 vCPUs (AMD EPYC).", "r²SCAN relaxation in a fixed cell (84 atoms, 24 k-points, spin-polarised, cell with vacuum, 5 steps): 70 min on 32 vCPUs (AMD EPYC).", "r²SCAN single point (84 atoms, 45 k-points, spin-polarised, cell with vacuum): 1.7 h on 32 vCPUs (AMD EPYC).", "Together these used 919 vCPU-hours.", "These runs were for 6 cuts of its faces together."]}}